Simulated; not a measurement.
{"material": "amorphous Ta₆₅Zr₂₉La₆ oxide", "family": "amorphous high-κ oxides", "design": {"base": "Ta", "second": "Zr", "second_percent": 29, "third": "La", "third_percent": 6, "fourth": null, "fourth_percent": 0, "nitrogen": 0}, "nominal_atomic_percent": {"La": 1.82, "O": 69.65, "Ta": 19.73, "Zr": 8.8}, "method": "One cell of this glass, which learned potentials quenched from the melt and DFT then relaxed. One cell's values scatter about the glass's. Springs kept the hot anions from pairing. So fast a quench leaves more disorder than a real glass has, and the composition may really crystallise or unmix. VASP then calculated the cells in r²SCAN+rVV10 at one k-point, without spin. A cell counts as relaxed if no force is over 0.15 eV/Å. A learned potential proposes how the ions follow a strain or a field, and directions in which it slides are pinned. That can leave one cell's modulus a fifth too high. The moduli are Voigt's averages, an upper bound. Neighbours are counted within 1.32 times the cation's usual distance to its three nearest anions, and their means are over the cations. The mean bond length averages each kind of bond's median. The formation energy is from the elements' crystals and molecules, whose runs had their own cutoff and k-meshes, with no correction. The electrons' responses are plain r²SCAN's. The spectrum is of independent electrons on a finer mesh, with the empty bands raised by HSE06's shift. Tauc's line is fitted where α is 30,000 to 200,000 per cm, and no gap is given where it ends well below the cells' lowest transitions. The index is at 633 nm, from ε∞ in a finite field, with that spectrum's dispersion.", "check_against_measurements": {"summary": "Against measurements on dense films and bulk glasses of oxides and oxynitrides, this method's mean error, and its root-mean-square error in a change, were: density 1% low and 5% (45 cases); Young's modulus 18% low and 21% (29 cases); index 1% high and 3% (34 cases); dielectric constant κ 3% low and 37% (76 cases); Tauc gap 13% low and 23% (31 cases, and 1 with no value). Over amorphous materials of all sorts, they were 1% high and 2% for 50 bond lengths, and 1% high and 13% for 53 coordination numbers. No formation energy or thermal conductivity was compared.", "properties": {"density": {"bar": "met", "least_change_taken_as_resolved": "12%"}, "Young's modulus": {"bar": "missed, with an error in a change of 21% (23% among films), against a bar of 11% and 64% for predicting no change", "least_change_taken_as_resolved": "26%"}, "refractive index": {"bar": "missed, with an error in a change of 4.1% among films, against a bar of 3.5% and 19% for predicting no change", "least_change_taken_as_resolved": "7%"}, "dielectric constant κ": {"bar": "missed, with an error in a change of 37% (45% among films), against a bar of 15% and 90% for predicting no change", "least_change_taken_as_resolved": "57%"}, "Tauc gap": {"bar": "missed, with an error in a change of 23%, against a bar of 9% and 39% for predicting no change", "least_change_taken_as_resolved": "26%"}, "mean bond length": {"bar": "missed, with an error in a change of 2.7% among films, against a bar of 2% and 22% for predicting no change", "least_change_taken_as_resolved": "4%"}, "mean coordination number": {"bar": "missed, with an error in a change of 13% (15% among films), against a bar of 10% and 69% for predicting no change", "least_change_taken_as_resolved": "17%"}}}, "atoms_in_the_cell": {"La": 2, "O": 71, "Ta": 20, "Zr": 9}, "density_g_per_cm3": 7.158, "youngs_modulus_gpa": 114.809, "mean_coordination": 6.129, "mean_bond_length_angstrom": 2.072, "formation_energy_ev_per_atom": -3.251, "static_dielectric_constant": 21.039, "refractive_index": 2.137, "tauc_gap_ev": 4.641, "bulk_modulus_gpa": 98.44, "shear_modulus_gpa": 43.967, "electronic_dielectric_constant": 4.392, "hse06_gap_between_levels_at_gamma_ev": 4.75, "failures": [], "structure_from_the_learned_potential": {"cubic_cell_side_angstrom": 11.129, "positions_angstrom": {"La": [[2.09, 7.116, 2.833], [0.494, 10.922, 2.219]], "O": [[5.885, 1.184, 7.148], [9.011, 7.808, 2.551], [2.94, 2.653, 1.005], [2.158, 1.339, 8.948], [9.053, 2.629, 5.496], [0.07, 5.836, 1.832], [8.022, 3.983, 3.186], [4.645, 0.87, 9.138], [6.463, 3.744, 5.026], [5.538, 5.564, 6.374], [4.15, 7.796, 4.229], [0.381, 3.05, 1.978], [8.08, 2.122, 8.091], [5.754, 4.106, 1.555], [0.372, 8.618, 1.524], [10.064, 8.312, 5.514], [10.01, 0.293, 10.978], [8.917, 10.171, 3.893], [3.483, 2.245, 6.458], [8.519, 0.097, 6.158], [4.842, 10.476, 6.15], [3.691, 7.892, 9.608], [1.151, 6.463, 4.75], [2.237, 6.072, 7.661], [1.46, 0.703, 0.1], [1.844, 8.716, 6.266], [3.658, 6.682, 1.035], [7.279, 10.394, 1.45], [7.782, 6.45, 4.881], [0.028, 10.716, 8.229], [4.026, 0.119, 0.546], [8.755, 8.312, 0.127], [10.166, 4.861, 5.346], [1.015, 7.893, 8.579], [2.334, 0.114, 6.023], [2.854, 4.769, 2.377], [10.981, 0.711, 4.656], [4.408, 3.003, 10.274], [6.985, 1.205, 10.411], [2.329, 5.155, 10.245], [5.251, 5.686, 10.298], [1.459, 3.442, 4.535], [7.752, 6.104, 9.628], [6.397, 8.594, 10.561], [11.057, 4.38, 10.502], [0.442, 2.522, 6.668], [3.26, 4.836, 5.565], [8.975, 5.661, 0.881], [6.759, 8.297, 3.382], [10.978, 6.9, 10.413], [7.111, 8.959, 5.705], [5.425, 3.658, 7.756], [1.958, 9.52, 3.446], [2.124, 1.276, 3.43], [6.526, 6.676, 1.123], [6.69, 7.191, 7.716], [10.538, 2.273, 9.099], [9.528, 8.313, 8.221], [8.112, 4.663, 7.088], [7.119, 9.975, 8.345], [8.699, 3.137, 0.617], [5.153, 8.906, 1.428], [4.388, 8.021, 6.737], [9.392, 1.158, 2.526], [6.154, 1.499, 1.85], [7.112, 1.408, 4.097], [4.46, 2.983, 3.878], [3.145, 10.02, 8.182], [6.967, 3.867, 9.603], [11.058, 4.913, 7.89], [4.556, 10.716, 3.476]], "Ta": [[1.348, 1.588, 5.327], [4.865, 7.484, 10.972], [8.893, 0.994, 4.405], [8.603, 8.41, 4.37], [6.857, 10.635, 6.705], [0.949, 5.867, 9.199], [5.309, 10.813, 1.842], [6.219, 2.976, 3.124], [4.645, 3.732, 5.875], [7.233, 8.382, 1.522], [10.275, 7.361, 0.933], [10.317, 4.23, 0.975], [3.295, 1.462, 10.529], [2.892, 8.123, 7.819], [8.379, 4.622, 4.968], [0.271, 0.774, 9.634], [3.855, 0.489, 7.378], [6.638, 5.296, 8.112], [2.112, 3.085, 2.721], [6.396, 2.14, 8.901]], "Zr": [[3.304, 9.544, 4.834], [9.742, 3.175, 7.436], [7.216, 4.908, 0.224], [8.352, 1.032, 0.724], [7.852, 8.118, 9.165], [1.191, 5.068, 5.964], [5.764, 7.346, 5.404], [3.792, 4.59, 0.421], [11.037, 8.97, 7.218]]}}, "structure_relaxed_by_dft": {"cubic_cell_side_angstrom": 11.074, "positions_angstrom": {"La": [[2.132, 7.1, 2.792], [0.484, 10.913, 2.205]], "O": [[5.782, 1.2, 7.116], [8.978, 7.778, 2.518], [2.979, 2.639, 0.999], [2.146, 1.338, 8.886], [8.976, 2.643, 5.471], [0.144, 5.824, 1.806], [7.947, 3.966, 3.168], [4.608, 0.809, 9.119], [6.379, 3.719, 4.986], [5.523, 5.517, 6.381], [4.098, 7.814, 4.277], [0.468, 3.026, 2.009], [7.976, 2.06, 8.04], [5.74, 4.093, 1.518], [0.401, 8.624, 1.453], [10.05, 8.269, 5.414], [9.978, 0.241, 10.946], [8.829, 10.138, 3.856], [3.39, 2.227, 6.389], [8.507, 0.103, 6.135], [4.797, 10.392, 6.145], [3.519, 7.88, 9.661], [1.157, 6.465, 4.719], [2.236, 5.998, 7.636], [1.459, 0.723, 0.102], [1.867, 8.645, 6.22], [3.755, 6.615, 1.056], [7.266, 10.341, 1.436], [7.726, 6.442, 4.892], [0.012, 10.662, 8.174], [3.99, 0.075, 0.547], [8.723, 8.274, 0.096], [10.118, 4.884, 5.252], [0.958, 7.813, 8.482], [2.261, 0.084, 6.041], [2.872, 4.773, 2.348], [10.902, 0.725, 4.64], [4.48, 2.944, 10.219], [6.926, 1.153, 10.37], [2.351, 5.12, 10.204], [5.238, 5.682, 10.099], [1.448, 3.435, 4.528], [7.776, 6.062, 9.585], [6.357, 8.584, 10.469], [11.067, 4.33, 10.465], [0.38, 2.517, 6.664], [3.25, 4.847, 5.519], [8.987, 5.619, 0.91], [6.717, 8.246, 3.344], [10.912, 6.857, 10.337], [7.074, 8.942, 5.679], [5.332, 3.637, 7.759], [1.917, 9.487, 3.403], [2.151, 1.244, 3.474], [6.514, 6.633, 1.048], [6.691, 7.161, 7.68], [10.434, 2.26, 9.113], [9.478, 8.261, 8.086], [8.043, 4.626, 7.059], [7.101, 9.959, 8.306], [8.701, 3.118, 0.604], [5.133, 8.855, 1.407], [4.402, 7.889, 6.83], [9.346, 1.177, 2.512], [6.122, 1.502, 1.811], [7.03, 1.388, 4.085], [4.364, 2.984, 3.805], [3.102, 9.954, 8.16], [6.971, 3.821, 9.557], [10.948, 4.889, 7.84], [4.555, 10.686, 3.47]], "Ta": [[1.33, 1.602, 5.338], [4.849, 7.458, 10.868], [8.836, 0.996, 4.384], [8.542, 8.365, 4.338], [6.818, 10.62, 6.67], [0.927, 5.804, 9.147], [5.305, 10.761, 1.829], [6.171, 2.965, 3.098], [4.605, 3.723, 5.872], [7.206, 8.338, 1.48], [10.253, 7.336, 0.932], [10.34, 4.185, 1.01], [3.28, 1.434, 10.492], [2.859, 8.063, 7.812], [8.329, 4.606, 4.967], [0.262, 0.76, 9.583], [3.792, 0.482, 7.358], [6.562, 5.278, 8.127], [2.234, 3.068, 2.764], [6.284, 2.114, 8.9]], "Zr": [[3.251, 9.574, 4.787], [9.618, 3.133, 7.453], [7.253, 4.872, 0.218], [8.326, 1.032, 0.706], [7.858, 8.09, 9.106], [1.159, 5.066, 5.925], [5.728, 7.327, 5.428], [3.816, 4.565, 0.388], [10.999, 8.933, 7.107]]}}, "run_times": ["melt and quench on the learned potential PET-MAD-S 1.6 (with VASP's single points, to correct its pressure), 6 runs (102 to 103 atoms): 4,462 to 7,096 s each on 4 vCPUs (AMD EPYC, Intel Xeon).", "r²SCAN+rVV10 relaxation in VASP, 6 runs (102 to 103 atoms): 662 to 1,986 s each on 16 vCPUs (AMD EPYC, Intel Xeon).", "r²SCAN response to a field in VASP, 4 runs (102 atoms): 2,034 to 2,874 s each on 16 vCPUs (AMD EPYC, Intel Xeon).", "r²SCAN+rVV10 force constants in VASP, 4 runs (102 atoms): 489 to 1,065 s each on 16 vCPUs (AMD EPYC, Intel Xeon).", "r²SCAN+rVV10 elastic constants in VASP, 6 runs (102 to 103 atoms): 600 to 1,376 s each on 16 vCPUs (AMD EPYC).", "HSE06 levels in VASP, 4 runs (102 atoms): 270 to 503 s each on 16 vCPUs (AMD EPYC, Intel Xeon).", "r²SCAN optical spectrum in VASP, 4 runs (102 atoms): 580 to 1,138 s each on 16 vCPUs (AMD EPYC, Intel Xeon).", "r²SCAN response to a field in VASP (again, by damped steps, as the Born charges had missed their sum rule) (102 atoms): 2,576 s on 16 vCPUs (AMD EPYC)."]}